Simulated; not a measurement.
{"formula": "Ag2MgP2S6", "space_group": "C2/c", "property": "lattice thermal conductivity", "of": {"temperature_K": 600}, "method": {"name": "the phonons' Boltzmann equation with three-phonon, four-phonon and isotope scattering, and wave-like tunnelling between branches, on forces from r²SCAN+rVV10", "program": "The DFT code, phono3py 4.13 and FourPhonon 1.3, with our own scripts for the force constants", "known_error": "In our tests near 300 K, some in PBEsol, crystals that were too anharmonic for this method or had imaginary modes came out at 0.3 to 4 times the measured value."}, "notes": ["The crystal is taken as perfectly ordered, and any mixing of its elements on one kind of site, as in a solid solution, would usually lower the conductivity, and greatly if their masses differ widely.", "An element's sites are numbered in the order in which the structure lists them.", "Wavevectors q are in the reciprocal axes of the conventional cell.", "The remaining notes are on the crystal's structure and ground state.", "r²SCAN+rVV10 puts Cu's and Ag's filled d levels too high, so such a compound's gap is typically 0.6 to 1.1 eV too narrow, and can close."], "caution": "Some of these results are doubtful; see the notes after them.", "values": {"conductivity_W_per_m_K": null}, "structure": {"cell": {"a": 6.327, "b": 10.947, "c": 13.342, "beta": 98.81}, "sites": [["Ag", "8f", 0.0412, 0.0821, 0.3651], ["Mg", "4e", 0, 0.4176, 0.25], ["P", "8f", 0.0302, 0.2507, 0.835], ["S", "8f", 0.0648, 0.4168, 0.6198], ["S", "8f", 0.1483, 0.1125, 0.618], ["S", "8f", 0.1508, 0.2768, 0.1226]], "relaxed_in": "r²SCAN+rVV10", "starting_structure": "a calculated one from the Alexandria database"}, "ground_state": {"method": "r²SCAN+rVV10", "program": "dft", "energy_above_hull_meV_per_atom": 0, "magnetic_order": "none"}, "notes_on_the_results": {"notes": ["The conductivity isn't settled, since at 600 K the calculated widths of its phonons are on average 12.2% of their frequencies, and we trust this perturbation theory only up to 8%. Without four-phonon scattering, whose calculated rates are unsure once they are so high, the mean width would be 4.5%. The fitted force constants give no imaginary phonon.", "Much of the heat would pass by tunnelling between modes, which this method overestimates in a crystal of weakly bound layers, chains or molecules. The solution itself came to 0.74 W/(m K), as a mean over directions. That and the figures below may be far off, and count as no values. In our tests, crystals that were too anharmonic mostly came out at 0.4 to 0.9 times their measured conductivities, but CuI at 4 times. The force constants were fitted to the forces in 70 randomly displaced supercells, with Born charges found by perturbation theory with r²SCAN.", "By direction, the solution came to 0.94 W/(m K) along a, 0.93 along b and 0.36 along c, and its principal values are 0.34, 0.93 and 0.94. The lowest lies 1° from the normal to a and b. The lowest isn't settled, since much of it is tunnelling between modes, which this method overestimates across weakly bound layers or chains.", "The heat capacity is 1.92 MJ/(m³ K). In displacements as large as classical thermal motion's, the cubic forces are 25% of the harmonic ones. The strongest bonds set that figure, which says little of a loosely held atom. Over all the modes, most of which carry little heat, the phonons' widths are on average 12.2% of their frequencies, and would be 4.5% without four-phonon scattering. Four-phonon collisions make 34% of the scattering of those that carry the heat.", "Half of the heat is carried by phonons below 39 cm⁻¹, and nine tenths below 146, in a spectrum that reaches 585 and whose widest gap runs from 455 to 543. Half is carried by free paths of over 9.7 nm, in modes that hold 0.58% of the heat capacity. Half is carried by phonons that are faster than 2.1 km/s, and half by those that live longer than 3.7 ps. These medians follow whichever modes still carry the heat, so more scattering can raise them.", "By frequency, in steps of 25 cm⁻¹ from zero, the shares of the heat are 11, 56, 11, 3, 3, 8, 1, 1, 2 and 1%, with 5% above 250. By branch, counted from the lowest at each wavevector, the first 6 carry 3, 5, 26, 12, 10 and 10%, and the other 60 together 34%.", "These are the 8 modes with the largest shares of the heat on this mesh of 270 wavevectors, each with its number of equivalent wavevectors, its frequency, speed and lifetime, and their joint share: branch 3 at q = (1/9, 1/5, −1/3), ×4, 27 cm⁻¹, 2.5 km/s, 29 ps, 8.1%; branch 3 at q = (1/9, 1/5, 1/3), ×4, 28 cm⁻¹, 2.4 km/s, 18 ps, 4.1%; branch 6 at q = (1/9, 0, 0), ×2, 33 cm⁻¹, 4.2 km/s, 8.4 ps, 3.1%; branch 6 at q = (0, 1/5, 0), ×2, 34 cm⁻¹, 5.1 km/s, 5.5 ps, 3.1%; branch 2 at q = (0, 0, 1/3), ×2, 12 cm⁻¹, 1.3 km/s, 51 ps, 2.9%; branch 5 at q = (0, 1/5, 1/3), ×4, 35 cm⁻¹, 4.0 km/s, 2.9 ps, 2.3%; branch 4 at q = (1/9, 1/5, 1/3), ×4, 32 cm⁻¹, 2.1 km/s, 16 ps, 2.1%; branch 3 at q = (1/9, 1/5, 0), ×4, 25 cm⁻¹, 2.7 km/s, 6.1 ps, 1.8%. The modes nearest Γ also stand for the longer waves that the mesh misses, so their shares, and those of the lowest frequencies, depend on the mesh. The four-phonon rates are sampled at random, so the lifetime and share of a mode that is scattered mostly that way can be far off.", "It would be 98% higher without four-phonon scattering, the same with one isotope of each element, and the same by relaxation times, which treat every collision as resisting the flow. The rise without four-phonon scattering is more than those collisions' share suggests, partly since it rests on modes with little other scattering, which are sampled coarsely. Tunnelling between modes gives 35% of it, or 0.26 W/(m K), which is left out of the shares of the heat above. Our own correction for the longest sound waves, which phono3py's mesh samples poorly, gives 8% of the conductivity. In grains of 100 nm, whose walls scatter every phonon, it is 0.67 W/(m K), or 91% as much. That includes 0.26 W/(m K) of tunnelling, which was calculated again with the walls' scattering added to the modes' widths. Of the heat in those grains, tunnelling aside, half is carried below 43 cm⁻¹ and nine tenths below 153, and the lowest three branches carry 29%. Tunnelling isn't calculated again for the mean values without four-phonon scattering and with one isotope of each element, but is held at 0.26 W/(m K).", "By the fitted force constants, the lowest optical mode at Γ is 23 cm⁻¹, moving the atoms mostly along c, with 99% of its kinetic energy on Ag; and the lowest mode of the waves that double the cell, at q = (0, 0, 1/2), is 17 cm⁻¹, with 46% of its kinetic energy on Ag, 37% on S (12% on S2 and 12% on S1) and 12% on P. Under 40 cm⁻¹ the fit can be off by tens of cm⁻¹, and can hide a weak instability. A mode can be low because its atoms are heavy, so these shares needn't show which atom is held most loosely.", "At 600 K its phonons are strongly damped. Heat then also shifts their frequencies, which is left out, and can change the value by a third or more.", "A separate calculation of its harmonic spectrum, by frozen waves, found no imaginary mode at its own wavevectors."]}, "run_times": {"this_property": ["Drawing of randomly displaced supercells: 2 s on 4 vCPUs (AMD EPYC).", "r²SCAN+rVV10 single point, 74 runs: from 10 s (66 atoms, 2×2×2 k-mesh) to 53 s (110 atoms, 12 k-points) on 16 vCPUs (AMD EPYC), summing to 26 min.", "r²SCAN DFPT permittivity and Born charges with their ground state (22 atoms, 32 k-points, further k-points of its own for the field's response): 35 s on 16 vCPUs (AMD EPYC).", "phono3py and FourPhonon, phonon Boltzmann transport with three-phonon scattering and randomly sampled four-phonon processes, after a fit of force constants to given forces (22 atoms, 270 three-phonon q-points): 8.8 min on 16 vCPUs (AMD EPYC).", "Together these used 9.3 vCPU-hours."]}}